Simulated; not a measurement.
{"formula": "K5Mo4O14F", "space_group": "C2/c", "property": "band gap", "method": {"name": "HSE06, without phonons or spin–orbit coupling, but for the values that name the coupling", "program": "dft"}, "notes": ["Coordinates of k are in the reciprocal axes of the conventional cell."], "caution": "The crystal's structure or ground state is in some doubt; see the notes after the results.", "values": {"band_gap_eV": 5.27, "gap_type": "indirect, but nearly direct", "valence_top_at": "Γ", "conduction_bottom_at": "zone-boundary point k = (1, 0, 0)", "least_direct_gap_eV": 5.28, "least_direct_gap_at": "zone-boundary point k = (1, 0, 0)", "band_gap_with_spin_orbit_eV": 5.26}, "structure": {"cell": {"a": 17.863, "b": 10.612, "c": 8.487, "beta": 97.93}, "sites": [["K", "4e", 0, 0.0645, 0.25], ["K", "8f", 0.1128, 0.4343, 0.2739], ["K", "8f", 0.2193, 0.1213, 0.1398], ["Mo", "8f", 0.0505, 0.2483, 0.928], ["Mo", "8f", 0.1474, 0.2152, 0.591], ["O", "8f", -0.0015, 0.3176, 0.4308], ["O", "8f", 0.0605, 0.1823, 0.6883], ["O", "8f", 0.0746, 0.0996, 0.0043], ["O", "8f", 0.1373, 0.3278, 0.9456], ["O", "8f", 0.1387, 0.1659, 0.3936], ["O", "8f", 0.168, 0.3757, 0.5966], ["O", "8f", 0.2233, 0.1373, 0.7014], ["F", "4e", 0, 0.6115, 0.25]], "relaxed_in": "r²SCAN", "starting_structure": "a measured one from the Crystallography Open Database"}, "ground_state": {"method": "r²SCAN", "program": "dft", "energy_above_hull_meV_per_atom": 2, "band_gap_eV": 4.18, "magnetic_order": "none"}, "notes_on_the_results": {"notes": ["The gap with spin–orbit coupling is HSE06's, less the 0.01 eV that the coupling takes from the gap in r²SCAN on this structure.", "The remaining notes are on the crystal's structure and ground state.", "The crystal's relaxation moved far from the starting structure."], "on_the_method": {"known_error": "In our tests on 35 oxides of early transition metals to which it gave over 4 eV, HSE06's gap was always wider than the measured one, mostly an edge of absorption, by 1.0 eV on average."}}, "run_times": {"this_property": ["HSE06 single point with band energies (48 atoms, 9 k-points, bands at 5 k-points): 36 s on 32 vCPUs (Intel Xeon).", "r²SCAN+SOC single point with band energies (48 atoms, 18 k-points, with a search for the band edges over many further k-points): 67 s on 16 vCPUs (Intel Xeon).", "Together these used 37 vCPU-minutes.", "Of these, the runs added for a study of the band edges with spin–orbit coupling (methods run: r²SCAN+SOC) used 18 vCPU-minutes.", "A calculation may also rest on runs that weren't added for it."]}}